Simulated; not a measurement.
{"formula": "Cs2Pd(SeO3)2", "space_group": "C2/m", "property": "orbital make-up of the electronic states", "method": {"name": "r²SCAN, with Löwdin's projections of the states", "program": "our DFT code", "known_error": "In our tests on 61 crystals, our DFT code and VASP agreed within 0.05 eV on a centre and 1 point on a share nine times in ten, but another choice of orbitals often changes a share by 10 to 60% of itself, and typically moves a centre by 0.1 eV, or by 0.3 for an early metal's d and 0.7 for a metal's p."}, "notes": ["Our DFT code projects the states on free atoms' orbitals, made orthogonal by Löwdin's method, and our own script averages over energy, so counts and shares are approximate.", "A shell's centre is the mean energy of the middle 80% of its filled states, over all its element's atoms, and its marks are the means around their 10% and 90% points. Its count includes its share of the bonds, so a formally empty shell has one too.", "What a shell has below the lowest energy that is counted, as in the 2s bands of N, O and F, is left out, so its count can be short.", "Energies are from the valence-band top, and states are counted down to −12 eV, or −17 for Cs 5p. A shell may have gaps between its marks, so its centre is a mean and needn't be a level. Weight in a distant band can pull a mark far out, and the centre too.", "The shares of the highest filled and the lowest empty state are means over any states that are degenerate with them. Those within 0.3 eV can differ, since a flatter band nearby can outweigh that state.", "The rest of the states lies in shells that aren't named, such as most elements' outer s, or in no orbital, as between the atoms. Most metals' empty p shells aren't projected on, so their neighbours' counts and shares take in part of that weight.", "The empty d shell of Cs isn't projected on, so the other atoms' shares take in part of that weight.", "These states are calculated without spin–orbit coupling, which would split Cs 5p and Se 4p.", "The remaining notes are on the crystal's structure and ground state.", "In our tests on compounds of Rh, Ir, Pd, Pt or Au with oxygen or a halogen, the gap in r²SCAN was typically 30 to 50% narrower than HSE06's, which may itself be too wide."], "values": {"filled_shells": {"Cs 5p": {"electrons_per_atom": 6.0, "centre_eV": -7.46, "lower_mark_eV": -7.7, "upper_mark_eV": -6.7}, "Pd 4d": {"electrons_per_atom": 8.6, "centre_eV": -1.3, "lower_mark_eV": -4.8, "upper_mark_eV": -0.1}, "Se 4p": {"electrons_per_atom": 2.2, "centre_eV": -5.29, "lower_mark_eV": -7.3, "upper_mark_eV": -1.7}, "O 2p": {"electrons_per_atom": 4.9, "centre_eV": -3.26, "lower_mark_eV": -6.9, "upper_mark_eV": -1.1}}, "shares_within_0.3_eV_of_the_valence_band_top_percent": {"Pd 4d": 59, "O 2p": 34, "Se 4p": 2, "the rest": 5}, "shares_within_0.3_eV_of_the_conduction_band_bottom_percent": {"Pd 4d": 43, "O 2p": 28, "Se 4p": 14, "the rest": 15}, "shares_of_the_highest_filled_state_percent": {"Pd 4d": 57, "O 2p": 38, "Se 4p": 1, "the rest": 5}, "shares_of_the_lowest_empty_state_percent": {"Pd 4d": 41, "O 2p": 27, "Se 4p": 17, "the rest": 16}}, "structure": {"cell": {"a": 13.66, "b": 5.375, "c": 7.608, "beta": 121.32}, "sites": [["Cs", "4i", 0.1994, 0, 0.7244], ["Pd", "2a", 0, 0, 0], ["Se", "4i", 0.471, 0, 0.7006], ["O", "4i", 0.3872, 0, 0.1527], ["O", "8j", 0.0804, 0.2487, 0.231]], "relaxed_in": "r²SCAN", "starting_structure": "a calculated one from the Alexandria database"}, "ground_state": {"method": "r²SCAN", "program": "our DFT code", "energy_above_hull_meV_per_atom": 52, "magnetic_order": "none"}, "notes_on_the_results": {"notes": ["The highest energy at which Cs 5p holds most of the states is −7.27 eV, and the next band begins 0.40 eV above that."]}, "run_times": {"this_property": ["Our DFT code, r²SCAN single point with density of states (11 atoms, 5×5×5 k-mesh, 12×12×12 k-mesh for the density of states): 73 s on 16 vCPUs (Intel Xeon)."]}}